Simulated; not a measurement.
{"formula": "C34H30N4O12", "space_group": "P-1", "property": "electric field gradients and quadrupole couplings", "method": {"name": "r²SCAN+rVV10", "program": "dft", "known_error": "In our tests on 74 crystals, 83 quadrupole couplings of various elements lay typically 10% from the measured ones, and within 25% four times in five, though small ones can be far off."}, "notes": ["The gradients are for atoms at rest. Vzz is the tensor's principal value of largest size. A coupling is the size of eQVzz/h, for the isotope's tabulated quadrupole moment Q (Stone, IAEA, INDC(NDS)-0833, 2021). A site's number counts its element's sites in the structure's order.", "Our tests had no ²H, and no ¹⁴N in a molecule. Where water or a CH₃, NH₃ or NH₄ group turns, a measured coupling is an average, and can be far smaller."], "caution": "Some of these results are doubtful; see the notes after them.", "structure": {"cell": {"a": 6.824, "b": 10.149, "c": 11.477, "alpha": 86.27, "beta": 76.83, "gamma": 73.76}, "sites": [["C", "2i", 0.0327, 0.0606, 0.387], ["C", "2i", 0.0602, 0.1213, 0.2644], ["C", "2i", 0.0868, 0.0328, 0.5881], ["C", "2i", 0.121, 0.0937, 0.4762], ["C", "2i", 0.1118, 0.6773, 0.1928], ["C", "2i", 0.1299, 0.5411, 0.1806], ["C", "2i", 0.1667, 0.7592, 0.0923], ["C", "2i", 0.2073, 0.4798, 0.0657], ["C", "2i", 0.2435, 0.7031, 0.9805], ["C", "2i", 0.2506, 0.1938, 0.4584], ["C", "2i", 0.2668, 0.562, 0.9637], ["C", "2i", 0.3032, 0.2905, 0.9433], ["C", "2i", 0.3283, 0.149, 0.9274], ["C", "2i", 0.363, 0.3732, 0.8418], ["C", "2i", 0.4105, 0.0924, 0.8159], ["C", "2i", 0.4464, 0.3109, 0.7276], ["C", "2i", 0.4696, 0.1739, 0.7157], ["H", "2i", 0.0538, 0.7235, 0.2808], ["H", "2i", 0.0999, 0.6133, 0.4882], ["H", "2i", 0.0868, 0.4785, 0.2571], ["H", "2i", 0.1555, 0.0551, 0.6583], ["H", "2i", 0.1449, 0.8676, 0.1057], ["H", "2i", 0.1681, 0.2644, 0.1694], ["H", "2i", 0.277, 0.0896, 0.0045], ["H", "2i", 0.283, 0.7648, 0.9026], ["H", "2i", 0.2551, 0.4695, 0.489], ["H", "2i", 0.3209, 0.6331, 0.5928], ["H", "2i", 0.3709, 0.6192, 0.723], ["H", "2i", 0.4296, 0.9844, 0.8023], ["H", "2i", 0.496, 0.373, 0.6523], ["H", "2i", 0.4783, 0.7758, 0.6168], ["H", "2i", 0.4661, 0.8745, 0.3713], ["O", "2i", 0.0111, 0.0768, 0.1824], ["O", "2i", 0.1441, 0.2244, 0.2556], ["O", "2i", 0.1745, 0.3098, 0.5015], ["O", "2i", 0.2461, 0.5671, 0.4882], ["O", "2i", 0.3589, 0.6811, 0.6534], ["O", "2i", 0.4439, 0.1455, 0.4034], ["N", "2i", 0.2253, 0.3465, 0.0522], ["N", "2i", 0.3426, 0.5069, 0.8541]], "relaxed_in": "r²SCAN+rVV10", "starting_structure": "a measured one from the Crystallography Open Database"}, "values": {"sites": {"C1": {"Vzz_1e21_V_per_m2": 2.43, "asymmetry": 0.36}, "C2": {"Vzz_1e21_V_per_m2": 3.46, "asymmetry": 0.74}, "C3": {"Vzz_1e21_V_per_m2": 3.16, "asymmetry": 0.13}, "C4": {"Vzz_1e21_V_per_m2": 2.44, "asymmetry": 0.42}, "C5": {"Vzz_1e21_V_per_m2": 3.48, "asymmetry": 0.14}, "C6": {"Vzz_1e21_V_per_m2": 2.68, "asymmetry": 0.45}, "C7": {"Vzz_1e21_V_per_m2": 3.62, "asymmetry": 0.21}, "C8": {"Vzz_1e21_V_per_m2": 2.53, "asymmetry": 0.83}, "C9": {"Vzz_1e21_V_per_m2": 2.82, "asymmetry": 0.41}, "C10": {"Vzz_1e21_V_per_m2": 3.9, "asymmetry": 0.53}, "C11": {"Vzz_1e21_V_per_m2": 2.59, "asymmetry": 0.76}, "C12": {"Vzz_1e21_V_per_m2": 2.61, "asymmetry": 0.82}, "C13": {"Vzz_1e21_V_per_m2": 2.86, "asymmetry": 0.39}, "C14": {"Vzz_1e21_V_per_m2": 2.64, "asymmetry": 0.76}, "C15": {"Vzz_1e21_V_per_m2": 3.45, "asymmetry": 0.17}, "C16": {"Vzz_1e21_V_per_m2": 3.08, "asymmetry": 0.35}, "C17": {"Vzz_1e21_V_per_m2": 3.37, "asymmetry": 0.19}, "H1": {"Vzz_1e21_V_per_m2": 2.87, "asymmetry": 0.05, "isotope": "2H", "quadrupole_coupling_size_MHz": 0.199, "highest_NQR_line_MHz": 0.152}, "H2": {"Vzz_1e21_V_per_m2": 3.57, "asymmetry": 0.14, "isotope": "2H", "quadrupole_coupling_size_MHz": 0.246, "highest_NQR_line_MHz": 0.193}, "H3": {"Vzz_1e21_V_per_m2": 2.83, "asymmetry": 0.07, "isotope": "2H", "quadrupole_coupling_size_MHz": 0.195, "highest_NQR_line_MHz": 0.15}, "H4": {"Vzz_1e21_V_per_m2": 2.82, "asymmetry": 0.05, "isotope": "2H", "quadrupole_coupling_size_MHz": 0.195, "highest_NQR_line_MHz": 0.148}, "H5": {"Vzz_1e21_V_per_m2": 2.75, "asymmetry": 0.05, "isotope": "2H", "quadrupole_coupling_size_MHz": 0.19, "highest_NQR_line_MHz": 0.145}, "H6": {"Vzz_1e21_V_per_m2": 1.61, "asymmetry": 0.18, "isotope": "2H", "quadrupole_coupling_size_MHz": 0.111, "highest_NQR_line_MHz": 0.089}, "H7": {"Vzz_1e21_V_per_m2": 2.79, "asymmetry": 0.08, "isotope": "2H", "quadrupole_coupling_size_MHz": 0.193, "highest_NQR_line_MHz": 0.148}, "H8": {"Vzz_1e21_V_per_m2": 2.86, "asymmetry": 0.08, "isotope": "2H", "quadrupole_coupling_size_MHz": 0.198, "highest_NQR_line_MHz": 0.152}, "H9": {"Vzz_1e21_V_per_m2": 3.71, "asymmetry": 0.12, "isotope": "2H", "quadrupole_coupling_size_MHz": 0.256, "highest_NQR_line_MHz": 0.2}, "H10": {"Vzz_1e21_V_per_m2": 2.88, "asymmetry": 0.16, "isotope": "2H", "quadrupole_coupling_size_MHz": 0.199, "highest_NQR_line_MHz": 0.157}, "H11": {"Vzz_1e21_V_per_m2": 3.13, "asymmetry": 0.15, "isotope": "2H", "quadrupole_coupling_size_MHz": 0.217, "highest_NQR_line_MHz": 0.171}, "H12": {"Vzz_1e21_V_per_m2": 2.85, "asymmetry": 0.05, "isotope": "2H", "quadrupole_coupling_size_MHz": 0.197, "highest_NQR_line_MHz": 0.15}, "H13": {"Vzz_1e21_V_per_m2": 2.75, "asymmetry": 0.08, "isotope": "2H", "quadrupole_coupling_size_MHz": 0.19, "highest_NQR_line_MHz": 0.146}, "H14": {"Vzz_1e21_V_per_m2": 1.24, "asymmetry": 0.1, "isotope": "2H", "quadrupole_coupling_size_MHz": 0.086, "highest_NQR_line_MHz": 0.066}, "H15": {"Vzz_1e21_V_per_m2": 2.84, "asymmetry": 0.04, "isotope": "2H", "quadrupole_coupling_size_MHz": 0.196, "highest_NQR_line_MHz": 0.149}, "O1": {"Vzz_1e21_V_per_m2": -14.7, "asymmetry": 0.08, "isotope": "17O", "quadrupole_coupling_size_MHz": 9.08, "highest_NQR_line_MHz": 2.72}, "O2": {"Vzz_1e21_V_per_m2": 12.0, "asymmetry": 0.1, "isotope": "17O", "quadrupole_coupling_size_MHz": 7.45, "highest_NQR_line_MHz": 2.23}, "O3": {"Vzz_1e21_V_per_m2": -13.1, "asymmetry": 0.35, "isotope": "17O", "quadrupole_coupling_size_MHz": 8.09, "highest_NQR_line_MHz": 2.37}, "O4": {"Vzz_1e21_V_per_m2": -13.6, "asymmetry": 0.81, "isotope": "17O", "quadrupole_coupling_size_MHz": 8.4, "highest_NQR_line_MHz": 2.29}, "O5": {"Vzz_1e21_V_per_m2": -13.4, "asymmetry": 0.62, "isotope": "17O", "quadrupole_coupling_size_MHz": 8.31, "highest_NQR_line_MHz": 2.34}, "O6": {"Vzz_1e21_V_per_m2": 11.7, "asymmetry": 0.26, "isotope": "17O", "quadrupole_coupling_size_MHz": 7.22, "highest_NQR_line_MHz": 2.14}, "N1": {"Vzz_1e21_V_per_m2": -7.79, "asymmetry": 0.24, "Vzz_axis": "at 59° to its shortest bond (to C)", "isotope": "14N", "quadrupole_coupling_size_MHz": 3.85, "highest_NQR_line_MHz": 3.12}, "N2": {"Vzz_1e21_V_per_m2": -8.82, "asymmetry": 0.34, "Vzz_axis": "at 59° to its shortest bond (to C)", "isotope": "14N", "quadrupole_coupling_size_MHz": 4.36, "highest_NQR_line_MHz": 3.64}}}, "ground_state": {"method": "r²SCAN+rVV10", "program": "dft", "energy_above_hull_meV_per_atom": 186, "magnetic_order": "none"}, "notes_on_the_results": {"notes": ["By Löwdin's projections, N1's p orbital along the axis of Vzz holds 1.53 electrons, and the two across it 1.17 each on average; N2's p orbital along the axis of Vzz holds 1.57 electrons, and the two across it 1.14 each on average. These counts move charge from anions to cations, so they compare only between sites with like neighbours, and to about 0.03 electron. In our tests such counts followed large changes of a gradient, but not always those of about 10%.", "Where the asymmetry is near 1, Vzz's sign and axis say little.", "The remaining notes are on the crystal's structure and ground state.", "Its volume ends 7% smaller than in the measured structure from which it began. The calculation leaves out thermal and zero-point expansion.", "In our tests on crystals of molecules, so narrow a gap in r²SCAN+rVV10 was typically 25 to 40% narrower than HSE06's, which may itself be too narrow."]}, "run_times": {"this_property": ["r²SCAN+rVV10 single point with electric field gradients (80 atoms, 60 k-points): 48 s on 16 vCPUs (Intel Xeon).", "r²SCAN+rVV10 single point (80 atoms, 60 k-points): 97 s on 16 vCPUs (Intel Xeon).", "Together these used 39 vCPU-minutes."]}}